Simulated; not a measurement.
{"formula": "CsNa8B21O36", "space_group": "I-4", "property": "point defect", "of": {"defect": "Si on B's site", "site": ["B", "8g", 0.1182, 0.7688, 0.1728]}, "method": {"name": "r²SCAN supercell at one k-point, searched from several starting structures in PBEsol, corrected for its size, and set against HSE06's band edges", "program": "VASP 6.6.1, with our DFT code for the band edges and the permittivity, and pydefect 0.10.1 for the correction"}, "notes": ["The remaining notes are on the crystal's structure and ground state.", "The gap in r²SCAN is typically 20 to 30% too narrow, by our tests."], "caution": "Some of these results are doubtful; see the notes after them.", "structure": {"cell": {"a": 15.045, "c": 6.599}, "sites": [["Cs", "2a", 0, 0, 0], ["Na", "8g", 0.1025, 0.3925, 0.9528], ["Na", "8g", 0.1734, 0.2119, 0.262], ["B", "2c", 0, 0.5, 0.25], ["B", "8g", 0.0177, 0.7851, 0.4811], ["B", "8g", 0.0463, 0.7374, 0.8413], ["B", "8g", 0.0878, 0.6135, 0.0722], ["B", "8g", 0.1044, 0.2131, 0.7226], ["B", "8g", 0.1182, 0.7688, 0.1728], ["O", "8g", 0.0258, 0.4225, 0.3735], ["O", "8g", 0.0414, 0.8021, 0.2892], ["O", "8g", 0.0501, 0.2436, 0.8709], ["O", "8g", 0.0559, 0.6407, 0.8878], ["O", "8g", 0.0708, 0.1952, 0.5305], ["O", "8g", 0.0722, 0.7503, 0.626], ["O", "8g", 0.1034, 0.7909, 0.9629], ["O", "8g", 0.1286, 0.6708, 0.2031], ["O", "8g", 0.193, 0.2024, 0.7541]], "relaxed_in": "r²SCAN", "starting_structure": "a calculated one from the Open Quantum Materials Database"}, "values": {"host_band_gap_eV": 6.55, "stable_charges": [1, -1], "transition_levels": [{"charges": "+1/-1", "above_valence_band_eV": 5.54, "below_conduction_band_eV": 1.02}], "formation_energy_with_fermi_level_at_valence_band_top_eV": {"+1": -3.47, "0": 2.27, "-1": 7.6}, "formation_energy_with_fermi_level_in_mid_gap_eV": -0.19, "growth_for_these_energies": {"favours_the_defect": "most", "chemical_potentials_from_elements_at_0_K_eV": {"Si": -0.6, "B": -0.15}, "in_equilibrium_with": ["solid Na₂B₄O₇ from the Materials Project", "solid Cs₂Na₂B₁₀O₁₇ from the Materials Project", "solid B₆O from the Materials Project", "solid NaSiBO₄"]}, "capture_of_a_carrier": {"charge_before": -1, "captures": "hole", "zero_phonon_line_eV": 5.33, "relaxation_energy_eV": 2.12, "mean_phonon_energy_meV": 106, "huang_rhys_factor": null, "classical_barrier_to_nonradiative_capture_eV": 1.21, "emission_peak_if_radiative_eV": 3.21, "emission_width_at_300_K_eV": 1.13}}, "ground_state": {"method": "r²SCAN", "program": "our DFT code", "energy_above_hull_meV_per_atom": 0, "magnetic_order": "none"}, "notes_on_the_results": {"notes": ["Charges from +1 to −1 were calculated, in a supercell of 132 atoms whose images lie 11.1 Å apart. There, at one mean-value k-point, away from Γ, VASP relaxed 14 defect structures with PBEsol, and then, with r²SCAN, the best at each charge that the defect held. A relaxation stops, often at its first step in the second functional, once it is predicted to gain under 4 meV more in the first or 8 meV in the second, and that gain is counted. One that runs out of steps may have up to 50 meV left. The size correction (after Kumagai and Oba) uses a static permittivity of 7.7 to 8.4 by axis. Of three sites it is on the one that is lowest at a charge of +1, by 0.48 and 0.84 eV in PBEsol. Its other charges were started only there, and on another site its levels may differ. Of the six sites that B has, only three were calculated.", "Aligned by the mean electrostatic potential, HSE06's valence-band top lies 0.90 eV below r²SCAN's, and its conduction-band bottom 0.18 eV above r²SCAN's, whose gap is 5.48 eV with the supercell's settings. Unless it is said below, a deep level stays put while those edges move, so its depth changes by that edge's shift.", "The level (+1/−1) takes more than one electron at once (negative U), and there the charge 0 lies 0.21 eV higher.", "At a charge of +1, it has 4 O at 1.60 to 1.64 Å, where B had 4 O at 1.44 to 1.50 Å, and one Na atom has moved 0.8 Å away from the defect's site. At a charge of −1, it has 4 O at 1.67 to 1.83 Å and 1 B at 1.95 Å, where B had 4 O at 1.44 to 1.50 Å, and lies 0.4 Å off the site.", "At a charge of −1 the defect can capture a hole from the valence-band top, which frees 5.33 eV. The atoms then move, by 5.0 amu^½ Å in mass-weighted distance, and give 2.12 eV to phonons, so the emission peaks at 3.21 eV. Of that relaxation, 0.51 eV is the correction for the cell's size, mostly for the ions' polarisation beyond it. The motion and its forces are only those within the cell. By the forces that set off that motion, the phonons' mean energy is 106 meV, and so the Huang–Rhys factor is 20. That makes the band 1.12 eV wide at half its height in the cold, and 1.13 eV at 300 K. The two states' parabolas cross 1.2 eV up, which is the classical barrier to capture without light. Any error in HSE06's gap passes into these energies. This capture is at the level (0/−1), 5.33 eV above the valence-band top and 1.23 eV below the conduction-band bottom. That isn't among the levels above, since the state at a charge of 0 misses being stable by 0.21 eV where it comes nearest. In that state, with one unpaired electron and 56% of the atoms' spin on one B and one O, it has 4 O at 1.63 to 1.71 Å, where B had 4 O at 1.44 to 1.50 Å. Stiff modes rule the phonons' mean energy, and far softer ones the atoms' motion, so that Huang–Rhys factor can't be trusted. The hole is taken from its band's edge, though by this method it first traps itself in this crystal, by 1.43 eV, which would lower the zero-phonon line by as much. In our tests in GaN, this method's emission peaks were 0.15 to 0.9 eV too low.", "O₂ is taken as no richer than at 1000 K and 1 bar, and all else is at 0 K. With the Fermi level less than 3.47 eV above the valence-band top its energy is below zero, so it would form until it had pushed the Fermi level back.", "Only the nearest neighbours are listed, so longer bonds may be left out. HSE06 often makes so wide a gap too narrow, by a few tenths of an eV or, in the widest, by over 2 eV, so levels may lie further from one edge or both than is given, and one just inside the true gap may be missed. The edges' error also passes into the formation energies of charged states, and of those with a shallow or localised carrier."], "on_the_method": {"known_error": "Twenty donors' levels were 0.15 eV from measured ones on average, but the seven deeper than 0.1 eV were 0.4 off and the worst 1.4; formation energies were 0.5 eV off for Schottky and Frenkel pairs, nearly all in halides, and a like calculation of neutral oxygen vacancies was 0.8 eV off."}}, "run_times": {"this_property": ["Our DFT code, r²SCAN single point (66 atoms, 24 k-points): 8 s on 16 vCPUs (AMD EPYC).", "Our DFT code, HSE06 single point (66 atoms, 3×3×3 k-mesh): 4.5 min on 32 vCPUs (Intel Xeon).", "Our DFT code, r²SCAN single point with band energies (66 atoms, 24 k-points, bands at 4 k-points): 14 s on 16 vCPUs (AMD EPYC).", "Our DFT code, r²SCAN DFPT Γ-point phonons, permittivity and Born charges with their ground state (66 atoms, 24 k-points): 1.9 h on 16 vCPUs (AMD EPYC).", "pydefect, finite-size charge corrections, 14 runs: 2 to 3 s each on 4 vCPUs, summing to 34 s.", "Its runs, timed or not, include those on the perfect crystal, and any on an element, but not those behind its hull of competing phases."]}}